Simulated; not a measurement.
{"material": "amorphous Ta₀.₈Y₀.₂O₂.₃ on GaN", "family": "amorphous insulators on GaN and silicon carbide", "design": {"channel": "GaN", "host": "Ta", "guest": "Y", "share": 0.2, "nitrogen": 0}, "what": "one periodic stack of amorphous Ta₀.₈Y₀.₂O₂.₃ and GaN(0001), with two interfaces", "formula": "Ga120Ta24Y6H18N120O78", "method": "Quenched from the melt with the learned potential PET-MAD, and partly relaxed in r²SCAN with the channel's inner planes held. The barriers use this stack's line-up, HSE06 edges for the channel, and dielectric-dependent PBE0 edges for the vibrating glass. The channel is two mirrored halves, whose backs are capped with hydrogen and face each other across a gap.", "check_against_measurements": {"summary": "Barriers for holes were compared with 18 photoemission values from three groups, mostly of simple oxides on GaN. A change of insulator within one group's values was 0.63 eV off, against 1.03 eV for predicting no change, but among the metal oxides alone it was hardly better than predicting no change. Barriers for electrons failed the same check (1.6 eV off, no better than no change), and oxynitrides, the interface's own dipole and the other properties are unchecked.", "properties": {"barrier for holes": {"bar": "missed, with an error in a change of 0.63 eV, where 0.5 was allowed and predicting no change gives 1.03", "least_change_taken_as_resolved": "0.65 eV"}}, "failed": {"barrier for electrons": "an error in a change of 1.63 eV, against a bar of 0.50 and 1.60 for predicting no change"}}, "known_limit": "Against 12 measured cases on GaN and SiC, ten of this method's conduction edges were within about 0.8 eV, as often high as low. MgO's was about 3 eV too low, and that of an oxide of Al and Ti 1.5 eV too high. So a change in the barrier for electrons between insulators was no better than predicting none.", "caveats": ["By our own rule, a cell is partly crystallised if its cations' strongest Bragg peak is over half a perfect crystal's. Glassy ones have 0.15 to 0.4 of it, and some lie between.", "The hybrid's gaps of these glasses can miss those of real films by about 2 eV either way. Silica's is 9.9 eV against a measured 8.9 (Afanas'ev and Stesmans, 2000), and MgO's barriers on GaN are 2.3 eV for holes and 0.1 for electrons, against a measured 1.2 and 2.8 (Supardan and colleagues, 2019)."], "against_photoemission": "This very pair wasn't compared. In the check's Ta₂O₅ on GaN, the insulator's conduction edge over the channel's valence edge is 0.78 eV above one group's measured value, and the barrier for holes is 0.44 eV above one group's measured value. This design may miss by another amount.", "quench_ps": 13.8, "partly_crystallised": false, "strongest_bragg_peak_of_the_cations": 0.27, "barriers_ev": {"electrons": 1.387, "holes": 1.026}, "r2scan_gap_at_one_k_point_ev": 2.221, "largest_force_left_ev_angstrom": 0.248, "structure_from_learned_potential": {"lattice_angstrom": [[9.567, 5.524, 0.0], [-9.567, 5.524, 0.0], [0.0, 0.0, 46.176]], "sites_fractional": [["Ga", 0.0023, 0.5018, 0.6071], ["Ga", 0.1666, 0.8353, 0.608], ["Ga", 0.9992, 0.0021, 0.6095], ["Ga", 0.169, 0.3364, 0.6087], ["Ga", 0.3315, 0.6666, 0.6069], ["Ga", 0.3329, 0.1693, 0.6069], ["Ga", 0.4982, 0.5027, 0.6076], ["Ga", 0.6673, 0.8358, 0.6069], ["Ga", 0.4959, 0.0004, 0.6047], ["Ga", 0.6675, 0.3354, 0.6072], ["Ga", 0.8348, 0.6697, 0.607], ["Ga", 0.8321, 0.1677, 0.6083], ["N", 0.1657, 0.6689, 0.5935], ["N", 0.3306, 0.0006, 0.5928], ["N", 0.1656, 0.1685, 0.5943], ["N", 0.3325, 0.5019, 0.5927], ["N", 0.4989, 0.8335, 0.5934], ["N", 0.5015, 0.3365, 0.5941], ["N", 0.6682, 0.6697, 0.5944], ["N", 0.8329, 0.0029, 0.5939], ["N", 0.6657, 0.168, 0.5937], ["N", 0.835, 0.5025, 0.5935], ["N", 0.0008, 0.835, 0.594], ["N", 0.9987, 0.3329, 0.5949], ["Ga", 0.1666, 0.6672, 0.5514], ["Ga", 0.3323, 0.9998, 0.5509], ["Ga", 0.166, 0.1668, 0.552], ["Ga", 0.3329, 0.4999, 0.5512], ["Ga", 0.4997, 0.8326, 0.5511], ["Ga", 0.5003, 0.3338, 0.5516], ["Ga", 0.6669, 0.6669, 0.5515], ["Ga", 0.8339, 0.0006, 0.5517], ["Ga", 0.6673, 0.1673, 0.5513], ["Ga", 0.8339, 0.5006, 0.5514], ["Ga", 0.0005, 0.8339, 0.5518], ["Ga", 0.0001, 0.3331, 0.5519], ["N", 0.0, 0.5, 0.5375], ["N", 0.1667, 0.8333, 0.5375], ["N", 0.0, 0.0, 0.5375], ["N", 0.1667, 0.3333, 0.5375], ["N", 0.3333, 0.6667, 0.5375], ["N", 0.3333, 0.1667, 0.5375], ["N", 0.5, 0.5, 0.5375], ["N", 0.6667, 0.8333, 0.5375], ["N", 0.5, 0.0, 0.5375], ["N", 0.6667, 0.3333, 0.5375], ["N", 0.8333, 0.6667, 0.5375], ["N", 0.8333, 0.1667, 0.5375], ["Ga", 0.0, 0.5, 0.4951], ["Ga", 0.1667, 0.8333, 0.4951], ["Ga", 0.0, 0.0, 0.4951], ["Ga", 0.1667, 0.3333, 0.4951], ["Ga", 0.3333, 0.6667, 0.4951], ["Ga", 0.3333, 0.1667, 0.4951], ["Ga", 0.5, 0.5, 0.4951], ["Ga", 0.6667, 0.8333, 0.4951], ["Ga", 0.5, 0.0, 0.4951], ["Ga", 0.6667, 0.3333, 0.4951], ["Ga", 0.8333, 0.6667, 0.4951], ["Ga", 0.8333, 0.1667, 0.4951], ["N", 0.1667, 0.6667, 0.4813], ["N", 0.3333, 1.0, 0.4813], ["N", 0.1667, 0.1667, 0.4813], ["N", 0.3333, 0.5, 0.4813], ["N", 0.5, 0.8333, 0.4813], ["N", 0.5, 0.3333, 0.4813], ["N", 0.6667, 0.6667, 0.4813], ["N", 0.8333, 1.0, 0.4813], ["N", 0.6667, 0.1667, 0.4813], ["N", 0.8333, 0.5, 0.4813], ["N", 0.0, 0.8333, 0.4813], ["N", 1.0, 0.3333, 0.4813], ["Ga", 0.1667, 0.6667, 0.4389], ["Ga", 0.3333, 1.0, 0.4389], ["Ga", 0.1667, 0.1667, 0.4389], ["Ga", 0.3333, 0.5, 0.4389], ["Ga", 0.5, 0.8333, 0.4389], ["Ga", 0.5, 0.3333, 0.4389], ["Ga", 0.6667, 0.6667, 0.4389], ["Ga", 0.8333, 1.0, 0.4389], ["Ga", 0.6667, 0.1667, 0.4389], ["Ga", 0.8333, 0.5, 0.4389], ["Ga", 0.0, 0.8333, 0.4389], ["Ga", 1.0, 0.3333, 0.4389], ["N", 0.0, 0.5, 0.425], ["N", 0.1667, 0.8333, 0.425], ["N", 0.0, 0.0, 0.425], ["N", 0.1667, 0.3333, 0.425], ["N", 0.3333, 0.6667, 0.425], ["N", 0.3333, 0.1667, 0.425], ["N", 0.5, 0.5, 0.425], ["N", 0.6667, 0.8333, 0.425], ["N", 0.5, 0.0, 0.425], ["N", 0.6667, 0.3333, 0.425], ["N", 0.8333, 0.6667, 0.425], ["N", 0.8333, 0.1667, 0.425], ["Ga", 0.0, 0.5, 0.3826], ["Ga", 0.1667, 0.8333, 0.3826], ["Ga", 0.0, 0.0, 0.3826], ["Ga", 0.1667, 0.3333, 0.3826], ["Ga", 0.3333, 0.6667, 0.3826], ["Ga", 0.3333, 0.1667, 0.3826], ["Ga", 0.5, 0.5, 0.3826], ["Ga", 0.6667, 0.8333, 0.3826], ["Ga", 0.5, 0.0, 0.3826], ["Ga", 0.6667, 0.3333, 0.3826], ["Ga", 0.8333, 0.6667, 0.3826], ["Ga", 0.8333, 0.1667, 0.3826], ["N", 0.1667, 0.6667, 0.3688], ["N", 0.3333, 1.0, 0.3688], ["N", 0.1667, 0.1667, 0.3688], ["N", 0.3333, 0.5, 0.3688], ["N", 0.5, 0.8333, 0.3688], ["N", 0.5, 0.3333, 0.3688], ["N", 0.6667, 0.6667, 0.3688], ["N", 0.8333, 1.0, 0.3688], ["N", 0.6667, 0.1667, 0.3688], ["N", 0.8333, 0.5, 0.3688], ["N", 0.0, 0.8333, 0.3688], ["N", 1.0, 0.3333, 0.3688], ["H", 0.3333, 1.0, 0.3467], ["H", 0.1667, 0.1667, 0.3467], ["H", 0.3333, 0.5, 0.3467], ["H", 0.5, 0.8333, 0.3467], ["H", 0.6667, 0.6667, 0.3467], ["H", 0.6667, 0.1667, 0.3467], ["H", 0.8333, 0.5, 0.3467], ["H", 0.0, 0.8333, 0.3467], ["H", 1.0, 0.3333, 0.3467], ["Ga", 0.9999, 0.5028, 0.001], ["Ga", 0.1678, 0.8317, 0.9994], ["Ga", 0.0087, 0.0006, 0.9988], ["Ga", 0.1657, 0.337, 0.0017], ["Ga", 0.3361, 0.672, 0.9981], ["Ga", 0.3335, 0.1741, 0.9992], ["Ga", 0.5033, 0.5064, 0.0014], ["Ga", 0.6677, 0.8354, 1.0], ["Ga", 0.4978, 0.0019, 0.0013], ["Ga", 0.6672, 0.3376, 0.0046], ["Ga", 0.8314, 0.6678, 0.0028], ["Ga", 0.8324, 0.1678, 0.9998], ["N", 0.1689, 0.6659, 0.0141], ["N", 0.3312, 0.0049, 0.0131], ["N", 0.1669, 0.1706, 0.0142], ["N", 0.3341, 0.5053, 0.0138], ["N", 0.5012, 0.8373, 0.014], ["N", 0.4982, 0.3372, 0.0147], ["N", 0.6667, 0.6703, 0.0153], ["N", 0.8395, 0.0027, 0.0119], ["N", 0.6664, 0.1667, 0.015], ["N", 0.8352, 0.5028, 0.016], ["N", 0.0023, 0.8329, 0.014], ["N", 0.9973, 0.334, 0.0136], ["Ga", 0.1677, 0.6667, 0.056], ["Ga", 0.3327, 0.0008, 0.0558], ["Ga", 0.1667, 0.1669, 0.0562], ["Ga", 0.3336, 0.5016, 0.056], ["Ga", 0.4998, 0.8332, 0.0561], ["Ga", 0.4987, 0.3335, 0.0567], ["Ga", 0.6664, 0.667, 0.0569], ["Ga", 0.8346, 0.0002, 0.0553], ["Ga", 0.6668, 0.1659, 0.0569], ["Ga", 0.8344, 0.5008, 0.0574], ["Ga", 0.001, 0.8337, 0.0562], ["Ga", 0.9994, 0.3334, 0.0562], ["N", 0.0, 0.5, 0.0701], ["N", 0.1667, 0.8333, 0.0701], ["N", 0.0, 0.0, 0.0701], ["N", 0.1667, 0.3333, 0.0701], ["N", 0.3333, 0.6667, 0.0701], ["N", 0.3333, 0.1667, 0.0701], ["N", 0.5, 0.5, 0.0701], ["N", 0.6667, 0.8333, 0.0701], ["N", 0.5, 0.0, 0.0701], ["N", 0.6667, 0.3333, 0.0701], ["N", 0.8333, 0.6667, 0.0701], ["N", 0.8333, 0.1667, 0.0701], ["Ga", 0.0, 0.5, 0.1125], ["Ga", 0.1667, 0.8333, 0.1125], ["Ga", 0.0, 0.0, 0.1125], ["Ga", 0.1667, 0.3333, 0.1125], ["Ga", 0.3333, 0.6667, 0.1125], ["Ga", 0.3333, 0.1667, 0.1125], ["Ga", 0.5, 0.5, 0.1125], ["Ga", 0.6667, 0.8333, 0.1125], ["Ga", 0.5, 0.0, 0.1125], ["Ga", 0.6667, 0.3333, 0.1125], ["Ga", 0.8333, 0.6667, 0.1125], ["Ga", 0.8333, 0.1667, 0.1125], ["N", 0.1667, 0.6667, 0.1264], ["N", 0.3333, 1.0, 0.1264], ["N", 0.1667, 0.1667, 0.1264], ["N", 0.3333, 0.5, 0.1264], ["N", 0.5, 0.8333, 0.1264], ["N", 0.5, 0.3333, 0.1264], ["N", 0.6667, 0.6667, 0.1264], ["N", 0.8333, 1.0, 0.1264], ["N", 0.6667, 0.1667, 0.1264], ["N", 0.8333, 0.5, 0.1264], ["N", 0.0, 0.8333, 0.1264], ["N", 1.0, 0.3333, 0.1264], ["Ga", 0.1667, 0.6667, 0.1687], ["Ga", 0.3333, 1.0, 0.1687], ["Ga", 0.1667, 0.1667, 0.1687], ["Ga", 0.3333, 0.5, 0.1687], ["Ga", 0.5, 0.8333, 0.1687], ["Ga", 0.5, 0.3333, 0.1687], ["Ga", 0.6667, 0.6667, 0.1687], ["Ga", 0.8333, 1.0, 0.1687], ["Ga", 0.6667, 0.1667, 0.1687], ["Ga", 0.8333, 0.5, 0.1687], ["Ga", 0.0, 0.8333, 0.1687], ["Ga", 1.0, 0.3333, 0.1687], ["N", 0.0, 0.5, 0.1826], ["N", 0.1667, 0.8333, 0.1826], ["N", 0.0, 0.0, 0.1826], ["N", 0.1667, 0.3333, 0.1826], ["N", 0.3333, 0.6667, 0.1826], ["N", 0.3333, 0.1667, 0.1826], ["N", 0.5, 0.5, 0.1826], ["N", 0.6667, 0.8333, 0.1826], ["N", 0.5, 0.0, 0.1826], ["N", 0.6667, 0.3333, 0.1826], ["N", 0.8333, 0.6667, 0.1826], ["N", 0.8333, 0.1667, 0.1826], ["Ga", 0.0, 0.5, 0.225], ["Ga", 0.1667, 0.8333, 0.225], ["Ga", 0.0, 0.0, 0.225], ["Ga", 0.1667, 0.3333, 0.225], ["Ga", 0.3333, 0.6667, 0.225], ["Ga", 0.3333, 0.1667, 0.225], ["Ga", 0.5, 0.5, 0.225], ["Ga", 0.6667, 0.8333, 0.225], ["Ga", 0.5, 0.0, 0.225], ["Ga", 0.6667, 0.3333, 0.225], ["Ga", 0.8333, 0.6667, 0.225], ["Ga", 0.8333, 0.1667, 0.225], ["N", 0.1667, 0.6667, 0.2388], ["N", 0.3333, 1.0, 0.2388], ["N", 0.1667, 0.1667, 0.2388], ["N", 0.3333, 0.5, 0.2388], ["N", 0.5, 0.8333, 0.2388], ["N", 0.5, 0.3333, 0.2388], ["N", 0.6667, 0.6667, 0.2388], ["N", 0.8333, 1.0, 0.2388], ["N", 0.6667, 0.1667, 0.2388], ["N", 0.8333, 0.5, 0.2388], ["N", 0.0, 0.8333, 0.2388], ["N", 1.0, 0.3333, 0.2388], ["H", 0.3333, 1.0, 0.2609], ["H", 0.1667, 0.1667, 0.2609], ["H", 0.3333, 0.5, 0.2609], ["H", 0.5, 0.8333, 0.2609], ["H", 0.6667, 0.6667, 0.2609], ["H", 0.6667, 0.1667, 0.2609], ["H", 0.8333, 0.5, 0.2609], ["H", 0.0, 0.8333, 0.2609], ["H", 1.0, 0.3333, 0.2609], ["O", 0.5785, 0.7069, 0.7509], ["Ta", 0.3523, 0.2285, 0.7813], ["Ta", 0.6869, 0.3254, 0.8768], ["O", 0.1967, 0.807, 0.9615], ["O", 0.9933, 0.4741, 0.8764], ["O", 0.4844, 0.5156, 0.6462], ["O", 0.9302, 0.4024, 0.7378], ["O", 0.4357, 0.1608, 0.7542], ["Y", 0.3485, 0.3267, 0.8581], ["O", 0.955, 0.666, 0.91], ["O", 0.7648, 0.5156, 0.8658], ["O", 0.9812, 0.5112, 0.9613], ["O", 0.4919, 0.9976, 0.6464], ["O", 0.9241, 0.1789, 0.7702], ["Y", 0.671, 0.001, 0.8761], ["Ta", 0.6572, 0.1851, 0.9439], ["O", 0.3767, 0.1089, 0.8134], ["Ta", 0.4691, 0.8493, 0.8047], ["O", 0.9234, 0.0073, 0.8242], ["O", 0.8074, 0.3963, 0.783], ["O", 0.6385, 0.9586, 0.7058], ["Ta", 0.1139, 0.7216, 0.7864], ["O", 0.2136, 0.8601, 0.8652], ["O", 0.7941, 0.7761, 0.7046], ["Ta", 0.2243, 0.9629, 0.8309], ["O", 0.7976, 0.1501, 0.6492], ["O", 0.1723, 0.3508, 0.9613], ["O", 0.803, 0.1716, 0.9595], ["O", 0.5712, 0.9467, 0.8362], ["O", 0.504, 0.0266, 0.9607], ["Ta", 0.0487, 0.6794, 0.8706], ["O", 0.1124, 0.5461, 0.7824], ["Y", 0.9848, 0.8525, 0.6793], ["O", 0.1636, 0.0791, 0.8502], ["O", 0.4916, 0.6561, 0.6935], ["O", 0.7105, 0.667, 0.8214], ["O", 0.1697, 0.3591, 0.8623], ["Ta", 0.1924, 0.0608, 0.9295], ["O", 0.9782, 0.9774, 0.6475], ["O", 0.5171, 0.5374, 0.8636], ["O", 0.4508, 0.6772, 0.8051], ["O", 0.8113, 0.6459, 0.9635], ["Ta", 0.6449, 0.9993, 0.665], ["Ta", 0.8628, 0.5467, 0.9396], ["O", 0.3657, 0.7018, 0.9583], ["Ta", 0.3385, 0.4821, 0.6721], ["O", 0.6536, 0.4728, 0.7545], ["Ta", 0.5429, 0.7015, 0.9311], ["Ta", 0.9611, 0.0398, 0.7843], ["O", 0.9789, 0.326, 0.8185], ["O", 0.3917, 0.3754, 0.7567], ["O", 0.0117, 0.6527, 0.6923], ["O", 0.7469, 0.3787, 0.9168], ["Y", 0.5528, 0.568, 0.7864], ["O", 0.1907, 0.3612, 0.6475], ["Ta", 0.1886, 0.6699, 0.6759], ["Ta", 0.3288, 0.0179, 0.6723], ["O", 0.5075, 0.8397, 0.9123], ["Ta", 0.8447, 0.5095, 0.6675], ["O", 0.5438, 0.947, 0.7708], ["Ta", 0.6366, 0.7794, 0.7155], ["Ta", 0.9556, 0.3644, 0.778], ["O", 0.6645, 0.6775, 0.9092], ["Ta", 0.3246, 0.3825, 0.9396], ["O", 0.8391, 0.6559, 0.6486], ["O", 0.0066, 0.5177, 0.6483], ["O", 0.2733, 0.2443, 0.9093], ["O", 0.3534, 0.3594, 0.6961], ["O", 0.3244, 0.8402, 0.6941], ["O", 0.2093, 0.5386, 0.6954], ["O", 0.4846, 0.1257, 0.6979], ["O", 0.0863, 0.8764, 0.8029], ["O", 0.0438, 0.9985, 0.9029], ["O", 0.659, 0.8143, 0.9612], ["Ta", 0.9904, 0.3197, 0.8583], ["O", 0.343, 0.1502, 0.646], ["O", 0.3084, 0.6591, 0.6465], ["O", 0.24, 0.8181, 0.7581], ["O", 0.333, 0.213, 0.9594], ["O", 0.5033, 0.2589, 0.8712], ["O", 0.4171, 0.3631, 0.8121], ["O", 0.6242, 0.1341, 0.9047], ["O", 0.0747, 0.9968, 0.9619], ["Y", 0.4996, 0.3264, 0.7192], ["O", 0.2901, 0.8286, 0.813], ["O", 0.6528, 0.8575, 0.6473], ["O", 0.9458, 0.792, 0.8627], ["O", 0.6696, 0.3405, 0.965], ["O", 0.1815, 0.8413, 0.6488], ["O", 0.4905, 0.5155, 0.9609], ["O", 0.2005, 0.6997, 0.9042], ["O", 0.7075, 0.3596, 0.6467], ["O", 0.3687, 0.5307, 0.9153], ["O", 0.1576, 0.1261, 0.7787], ["Ta", 0.3166, 0.8151, 0.9315], ["O", 0.1934, 0.9995, 0.6974], ["O", 0.3027, 0.9845, 0.9199], ["Y", 0.4294, 0.9703, 0.7355], ["Ta", 0.9603, 0.9763, 0.8647], ["O", 0.7466, 0.4522, 0.7045], ["O", 0.7614, 0.2318, 0.8568], ["O", 0.7573, 0.8578, 0.8689], ["O", 0.9534, 0.6703, 0.7612], ["Ta", 0.7038, 0.6563, 0.8605], ["Ta", 0.8282, 0.4996, 0.7449], ["O", 0.9143, 0.1287, 0.8755], ["O", 0.8609, 0.8927, 0.7629], ["O", 0.042, 0.6463, 0.831]]}, "structure_after_r2scan": {"lattice_angstrom": [[9.567, 5.524, 0.0], [-9.567, 5.524, 0.0], [0.0, 0.0, 46.176]], "sites_fractional": [["Ga", 0.0006, 0.5002, 0.6069], ["Ga", 0.1663, 0.8342, 0.6074], ["Ga", 0.9984, 0.0007, 0.6091], ["Ga", 0.1709, 0.337, 0.6101], ["Ga", 0.3315, 0.666, 0.6068], ["Ga", 0.3329, 0.1681, 0.6069], ["Ga", 0.4985, 0.5047, 0.6083], ["Ga", 0.6667, 0.8344, 0.6069], ["Ga", 0.4963, 0.999, 0.606], ["Ga", 0.6665, 0.3341, 0.6074], ["Ga", 0.8336, 0.6684, 0.6072], ["Ga", 0.8306, 0.1648, 0.6093], ["N", 0.1647, 0.6671, 0.5934], ["N", 0.3318, 0.9999, 0.5929], ["N", 0.1658, 0.1686, 0.5946], ["N", 0.3326, 0.5015, 0.5929], ["N", 0.4984, 0.8328, 0.5934], ["N", 0.5012, 0.3375, 0.5946], ["N", 0.6684, 0.669, 0.5941], ["N", 0.8323, 0.002, 0.5938], ["N", 0.6655, 0.1671, 0.5941], ["N", 0.8341, 0.5015, 0.5935], ["N", 0.9999, 0.8333, 0.5939], ["N", 0.999, 0.3314, 0.5957], ["Ga", 0.1665, 0.667, 0.5513], ["Ga", 0.3329, 0.9998, 0.5511], ["Ga", 0.1661, 0.1672, 0.5522], ["Ga", 0.3329, 0.4997, 0.5515], ["Ga", 0.4996, 0.8329, 0.5513], ["Ga", 0.5003, 0.3343, 0.5519], ["Ga", 0.6669, 0.6669, 0.5516], ["Ga", 0.8336, 0.0006, 0.5518], ["Ga", 0.6671, 0.1669, 0.5516], ["Ga", 0.8337, 0.5006, 0.5514], ["Ga", 0.0001, 0.8336, 0.5517], ["Ga", 0.0002, 0.3325, 0.5524], ["N", 0.0, 0.5, 0.5375], ["N", 0.1667, 0.8333, 0.5375], ["N", 0.0, 0.0, 0.5375], ["N", 0.1667, 0.3333, 0.5375], ["N", 0.3333, 0.6667, 0.5375], ["N", 0.3333, 0.1667, 0.5375], ["N", 0.5, 0.5, 0.5375], ["N", 0.6667, 0.8333, 0.5375], ["N", 0.5, 0.0, 0.5375], ["N", 0.6667, 0.3333, 0.5375], ["N", 0.8333, 0.6667, 0.5375], ["N", 0.8333, 0.1667, 0.5375], ["Ga", 0.0, 0.5, 0.4951], ["Ga", 0.1667, 0.8333, 0.4951], ["Ga", 0.0, 0.0, 0.4951], ["Ga", 0.1667, 0.3333, 0.4951], ["Ga", 0.3333, 0.6667, 0.4951], ["Ga", 0.3333, 0.1667, 0.4951], ["Ga", 0.5, 0.5, 0.4951], ["Ga", 0.6667, 0.8333, 0.4951], ["Ga", 0.5, 0.0, 0.4951], ["Ga", 0.6667, 0.3333, 0.4951], ["Ga", 0.8333, 0.6667, 0.4951], ["Ga", 0.8333, 0.1667, 0.4951], ["N", 0.1667, 0.6667, 0.4813], ["N", 0.3333, 1.0, 0.4813], ["N", 0.1667, 0.1667, 0.4813], ["N", 0.3333, 0.5, 0.4813], ["N", 0.5, 0.8333, 0.4813], ["N", 0.5, 0.3333, 0.4813], ["N", 0.6667, 0.6667, 0.4813], ["N", 0.8333, 1.0, 0.4813], ["N", 0.6667, 0.1667, 0.4813], ["N", 0.8333, 0.5, 0.4813], ["N", 0.0, 0.8333, 0.4813], ["N", 1.0, 0.3333, 0.4813], ["Ga", 0.1667, 0.6667, 0.4389], ["Ga", 0.3333, 1.0, 0.4389], ["Ga", 0.1667, 0.1667, 0.4389], ["Ga", 0.3333, 0.5, 0.4389], ["Ga", 0.5, 0.8333, 0.4389], ["Ga", 0.5, 0.3333, 0.4389], ["Ga", 0.6667, 0.6667, 0.4389], ["Ga", 0.8333, 1.0, 0.4389], ["Ga", 0.6667, 0.1667, 0.4389], ["Ga", 0.8333, 0.5, 0.4389], ["Ga", 0.0, 0.8333, 0.4389], ["Ga", 1.0, 0.3333, 0.4389], ["N", 0.0, 0.5, 0.425], ["N", 0.1667, 0.8333, 0.425], ["N", 0.0, 0.0, 0.425], ["N", 0.1667, 0.3333, 0.425], ["N", 0.3333, 0.6667, 0.425], ["N", 0.3333, 0.1667, 0.425], ["N", 0.5, 0.5, 0.425], ["N", 0.6667, 0.8333, 0.425], ["N", 0.5, 0.0, 0.425], ["N", 0.6667, 0.3333, 0.425], ["N", 0.8333, 0.6667, 0.425], ["N", 0.8333, 0.1667, 0.425], ["Ga", 0.0, 0.5, 0.3826], ["Ga", 0.1667, 0.8333, 0.3826], ["Ga", 0.0, 0.0, 0.3826], ["Ga", 0.1667, 0.3333, 0.3826], ["Ga", 0.3333, 0.6667, 0.3826], ["Ga", 0.3333, 0.1667, 0.3826], ["Ga", 0.5, 0.5, 0.3826], ["Ga", 0.6667, 0.8333, 0.3826], ["Ga", 0.5, 0.0, 0.3826], ["Ga", 0.6667, 0.3333, 0.3826], ["Ga", 0.8333, 0.6667, 0.3826], ["Ga", 0.8333, 0.1667, 0.3826], ["N", 0.1667, 0.6667, 0.3688], ["N", 0.3333, 1.0, 0.3688], ["N", 0.1667, 0.1667, 0.3688], ["N", 0.3333, 0.5, 0.3688], ["N", 0.5, 0.8333, 0.3688], ["N", 0.5, 0.3333, 0.3688], ["N", 0.6667, 0.6667, 0.3688], ["N", 0.8333, 1.0, 0.3688], ["N", 0.6667, 0.1667, 0.3688], ["N", 0.8333, 0.5, 0.3688], ["N", 0.0, 0.8333, 0.3688], ["N", 1.0, 0.3333, 0.3688], ["H", 0.3333, 1.0, 0.3467], ["H", 0.1667, 0.1667, 0.3467], ["H", 0.3333, 0.5, 0.3467], ["H", 0.5, 0.8333, 0.3467], ["H", 0.6667, 0.6667, 0.3467], ["H", 0.6667, 0.1667, 0.3467], ["H", 0.8333, 0.5, 0.3467], ["H", 0.0, 0.8333, 0.3467], ["H", 1.0, 0.3333, 0.3467], ["Ga", 0.0001, 0.5005, 0.0005], ["Ga", 0.1676, 0.8324, 0.9974], ["Ga", 0.0073, 0.9987, 0.9984], ["Ga", 0.1662, 0.3324, 0.001], ["Ga", 0.3351, 0.67, 0.9986], ["Ga", 0.334, 0.1672, 0.0], ["Ga", 0.5017, 0.5009, 0.0008], ["Ga", 0.6654, 0.8295, 0.999], ["Ga", 0.5, 0.9999, 0.0006], ["Ga", 0.6683, 0.3337, 0.0033], ["Ga", 0.8317, 0.6648, 0.0014], ["Ga", 0.8342, 0.165, 0.0002], ["N", 0.168, 0.6676, 0.013], ["N", 0.3326, 0.9995, 0.0132], ["N", 0.1678, 0.167, 0.0143], ["N", 0.3335, 0.5025, 0.0133], ["N", 0.5015, 0.8346, 0.0137], ["N", 0.5, 0.3336, 0.0142], ["N", 0.6661, 0.6656, 0.0146], ["N", 0.8369, 0.9976, 0.0117], ["N", 0.6679, 0.1646, 0.0148], ["N", 0.8351, 0.5, 0.0155], ["N", 0.0018, 0.8307, 0.0133], ["N", 0.9996, 0.3327, 0.0134], ["Ga", 0.1673, 0.6676, 0.0555], ["Ga", 0.3328, 0.9996, 0.0557], ["Ga", 0.1666, 0.1664, 0.0562], ["Ga", 0.3334, 0.501, 0.0559], ["Ga", 0.5002, 0.8333, 0.0559], ["Ga", 0.4994, 0.3333, 0.0565], ["Ga", 0.6666, 0.6666, 0.0565], ["Ga", 0.8341, 0.9992, 0.0552], ["Ga", 0.6666, 0.1658, 0.0567], ["Ga", 0.8341, 0.5006, 0.057], ["Ga", 0.001, 0.8332, 0.0557], ["Ga", 0.9999, 0.3334, 0.0561], ["N", 0.0, 0.5, 0.0701], ["N", 0.1667, 0.8333, 0.0701], ["N", 0.0, 0.0, 0.0701], ["N", 0.1667, 0.3333, 0.0701], ["N", 0.3333, 0.6667, 0.0701], ["N", 0.3333, 0.1667, 0.0701], ["N", 0.5, 0.5, 0.0701], ["N", 0.6667, 0.8333, 0.0701], ["N", 0.5, 0.0, 0.0701], ["N", 0.6667, 0.3333, 0.0701], ["N", 0.8333, 0.6667, 0.0701], ["N", 0.8333, 0.1667, 0.0701], ["Ga", 0.0, 0.5, 0.1125], ["Ga", 0.1667, 0.8333, 0.1125], ["Ga", 0.0, 0.0, 0.1125], ["Ga", 0.1667, 0.3333, 0.1125], ["Ga", 0.3333, 0.6667, 0.1125], ["Ga", 0.3333, 0.1667, 0.1125], ["Ga", 0.5, 0.5, 0.1125], ["Ga", 0.6667, 0.8333, 0.1125], ["Ga", 0.5, 0.0, 0.1125], ["Ga", 0.6667, 0.3333, 0.1125], ["Ga", 0.8333, 0.6667, 0.1125], ["Ga", 0.8333, 0.1667, 0.1125], ["N", 0.1667, 0.6667, 0.1264], ["N", 0.3333, 1.0, 0.1264], ["N", 0.1667, 0.1667, 0.1264], ["N", 0.3333, 0.5, 0.1264], ["N", 0.5, 0.8333, 0.1264], ["N", 0.5, 0.3333, 0.1264], ["N", 0.6667, 0.6667, 0.1264], ["N", 0.8333, 1.0, 0.1264], ["N", 0.6667, 0.1667, 0.1264], ["N", 0.8333, 0.5, 0.1264], ["N", 0.0, 0.8333, 0.1264], ["N", 1.0, 0.3333, 0.1264], ["Ga", 0.1667, 0.6667, 0.1687], ["Ga", 0.3333, 1.0, 0.1687], ["Ga", 0.1667, 0.1667, 0.1687], ["Ga", 0.3333, 0.5, 0.1687], ["Ga", 0.5, 0.8333, 0.1687], ["Ga", 0.5, 0.3333, 0.1687], ["Ga", 0.6667, 0.6667, 0.1687], ["Ga", 0.8333, 1.0, 0.1687], ["Ga", 0.6667, 0.1667, 0.1687], ["Ga", 0.8333, 0.5, 0.1687], ["Ga", 0.0, 0.8333, 0.1687], ["Ga", 1.0, 0.3333, 0.1687], ["N", 0.0, 0.5, 0.1826], ["N", 0.1667, 0.8333, 0.1826], ["N", 0.0, 0.0, 0.1826], ["N", 0.1667, 0.3333, 0.1826], ["N", 0.3333, 0.6667, 0.1826], ["N", 0.3333, 0.1667, 0.1826], ["N", 0.5, 0.5, 0.1826], ["N", 0.6667, 0.8333, 0.1826], ["N", 0.5, 0.0, 0.1826], ["N", 0.6667, 0.3333, 0.1826], ["N", 0.8333, 0.6667, 0.1826], ["N", 0.8333, 0.1667, 0.1826], ["Ga", 0.0, 0.5, 0.225], ["Ga", 0.1667, 0.8333, 0.225], ["Ga", 0.0, 0.0, 0.225], ["Ga", 0.1667, 0.3333, 0.225], ["Ga", 0.3333, 0.6667, 0.225], ["Ga", 0.3333, 0.1667, 0.225], ["Ga", 0.5, 0.5, 0.225], ["Ga", 0.6667, 0.8333, 0.225], ["Ga", 0.5, 0.0, 0.225], ["Ga", 0.6667, 0.3333, 0.225], ["Ga", 0.8333, 0.6667, 0.225], ["Ga", 0.8333, 0.1667, 0.225], ["N", 0.1667, 0.6667, 0.2388], ["N", 0.3333, 1.0, 0.2388], ["N", 0.1667, 0.1667, 0.2388], ["N", 0.3333, 0.5, 0.2388], ["N", 0.5, 0.8333, 0.2388], ["N", 0.5, 0.3333, 0.2388], ["N", 0.6667, 0.6667, 0.2388], ["N", 0.8333, 1.0, 0.2388], ["N", 0.6667, 0.1667, 0.2388], ["N", 0.8333, 0.5, 0.2388], ["N", 0.0, 0.8333, 0.2388], ["N", 1.0, 0.3333, 0.2388], ["H", 0.3333, 1.0, 0.2609], ["H", 0.1667, 0.1667, 0.2609], ["H", 0.3333, 0.5, 0.2609], ["H", 0.5, 0.8333, 0.2609], ["H", 0.6667, 0.6667, 0.2609], ["H", 0.6667, 0.1667, 0.2609], ["H", 0.8333, 0.5, 0.2609], ["H", 0.0, 0.8333, 0.2609], ["H", 1.0, 0.3333, 0.2609], ["O", 0.579, 0.6005, 0.7462], ["Ta", 0.322, 0.1585, 0.7807], ["Ta", 0.7063, 0.2847, 0.8742], ["O", 0.1965, 0.8498, 0.9571], ["O", 0.9864, 0.4193, 0.8768], ["O", 0.4929, 0.5361, 0.6466], ["O", 0.9011, 0.3414, 0.7396], ["O", 0.4168, 0.1065, 0.7544], ["Y", 0.3512, 0.2662, 0.8596], ["O", 0.9331, 0.6174, 0.9075], ["O", 0.7825, 0.4762, 0.862], ["O", 0.9841, 0.5057, 0.9606], ["O", 0.4917, 0.9903, 0.6472], ["O", 0.9134, 0.139, 0.7732], ["Y", 0.6724, 0.9557, 0.871], ["Ta", 0.6696, 0.1694, 0.9418], ["O", 0.3593, 0.0442, 0.8121], ["Ta", 0.4637, 0.7843, 0.7995], ["O", 0.9255, 0.9685, 0.824], ["O", 0.827, 0.3739, 0.789], ["O", 0.632, 0.9562, 0.7071], ["Ta", 0.1149, 0.6817, 0.7807], ["O", 0.216, 0.8027, 0.8638], ["O", 0.7832, 0.7973, 0.7052], ["Ta", 0.2111, 0.8965, 0.83], ["O", 0.794, 0.1412, 0.6497], ["O", 0.1689, 0.3216, 0.9607], ["O", 0.8142, 0.1644, 0.9597], ["O", 0.5809, 0.8932, 0.8285], ["O", 0.5147, 0.0219, 0.9601], ["Ta", 0.0397, 0.6254, 0.8697], ["O", 0.1224, 0.5105, 0.7773], ["Y", 0.9709, 0.8519, 0.6801], ["O", 0.1609, 0.0232, 0.8491], ["O", 0.4862, 0.6717, 0.6988], ["O", 0.7054, 0.6173, 0.8197], ["O", 0.1759, 0.3083, 0.864], ["Ta", 0.1926, 0.0125, 0.9328], ["O", 0.9758, 0.9741, 0.6469], ["O", 0.5271, 0.4784, 0.8637], ["O", 0.4355, 0.6116, 0.8039], ["O", 0.8114, 0.6353, 0.9622], ["Ta", 0.6436, 0.9875, 0.6663], ["Ta", 0.8479, 0.5181, 0.9402], ["O", 0.343, 0.6933, 0.9588], ["Ta", 0.3504, 0.4969, 0.6738], ["O", 0.6331, 0.387, 0.76], ["Ta", 0.5296, 0.665, 0.9307], ["Ta", 0.9352, 0.9893, 0.784], ["O", 0.0096, 0.2982, 0.8189], ["O", 0.364, 0.3137, 0.758], ["O", 0.0062, 0.6525, 0.6916], ["O", 0.7372, 0.3473, 0.9148], ["Y", 0.5333, 0.4936, 0.7875], ["O", 0.2051, 0.3698, 0.6486], ["Ta", 0.1792, 0.6633, 0.6749], ["Ta", 0.3204, 0.0108, 0.672], ["O", 0.4886, 0.8001, 0.9096], ["Ta", 0.8405, 0.5074, 0.6684], ["O", 0.528, 0.838, 0.7606], ["Ta", 0.628, 0.762, 0.7261], ["Ta", 0.9611, 0.3316, 0.7801], ["O", 0.6539, 0.6485, 0.9093], ["Ta", 0.3164, 0.3433, 0.939], ["O", 0.8331, 0.6521, 0.6491], ["O", 0.0007, 0.5157, 0.6481], ["O", 0.2711, 0.1997, 0.9102], ["O", 0.3718, 0.3741, 0.6965], ["O", 0.314, 0.8347, 0.6929], ["O", 0.2022, 0.5351, 0.6951], ["O", 0.4752, 0.114, 0.6981], ["O", 0.0774, 0.8189, 0.8006], ["O", 0.0522, 0.9464, 0.903], ["O", 0.6377, 0.7879, 0.9607], ["Ta", 0.9991, 0.2725, 0.8585], ["O", 0.3453, 0.1469, 0.6456], ["O", 0.305, 0.659, 0.6463], ["O", 0.2355, 0.7841, 0.753], ["O", 0.3365, 0.1827, 0.9597], ["O", 0.5242, 0.2137, 0.8673], ["O", 0.3905, 0.2921, 0.8124], ["O", 0.6609, 0.1056, 0.9032], ["O", 0.0608, 0.9972, 0.9607], ["Y", 0.4857, 0.3023, 0.7206], ["O", 0.2904, 0.7756, 0.8081], ["O", 0.6501, 0.849, 0.6467], ["O", 0.9496, 0.7484, 0.8598], ["O", 0.6837, 0.3325, 0.9634], ["O", 0.1782, 0.8376, 0.6479], ["O", 0.4813, 0.4894, 0.9603], ["O", 0.1827, 0.6586, 0.9059], ["O", 0.7057, 0.36, 0.6468], ["O", 0.3595, 0.4945, 0.9149], ["O", 0.1262, 0.0551, 0.7741], ["Ta", 0.3168, 0.7953, 0.9272], ["O", 0.1837, 0.9998, 0.6958], ["O", 0.3236, 0.965, 0.9139], ["Y", 0.4369, 0.9421, 0.7315], ["Ta", 0.9673, 0.9329, 0.8657], ["O", 0.7441, 0.4399, 0.7065], ["O", 0.7719, 0.1835, 0.8527], ["O", 0.7606, 0.8108, 0.8668], ["O", 0.9447, 0.6247, 0.758], ["Ta", 0.7102, 0.6101, 0.8585], ["Ta", 0.8116, 0.4462, 0.7466], ["O", 0.9166, 0.0796, 0.8755], ["O", 0.7956, 0.8531, 0.7636], ["O", 0.0451, 0.5985, 0.8307]]}, "definitions": "The barrier for holes is the channel's valence edge less the insulator's, and that for electrons is the insulator's conduction edge less the channel's. By our own rule, the glass's valence edge passes over one filled level for every 20 anions, which in oxides usually puts it 0.2 to 0.7 eV under the highest, and with nitrogen can put it further. Its conduction edge passes over up to as many empty levels that are spread over fewer than ten atoms.", "run_times": ["r²SCAN and HSE06 on the channel's crystal (4 atoms): 11 s on 16 vCPUs (Intel Xeon).", "melt, quench and vibrations of the glass with PET-MAD, 6 runs (99 atoms): 1,159 to 2,492 s each on 4 vCPUs (AMD EPYC, Intel Xeon).", "r²SCAN relaxation of the glass in the DFT code, 6 runs (99 atoms): 208 to 518 s each on 16 vCPUs (AMD EPYC, Intel Xeon).", "levels of the glass in the DFT code, once with HSE06 and twice with dielectric-dependent PBE0, 6 runs (99 atoms): 199 to 825 s each on 16 vCPUs (AMD EPYC, Intel Xeon).", "melt and quench of the insulator on the channel with PET-MAD, 10 runs (276 atoms): 1,174 to 1,927 s each on 16 vCPUs (AMD EPYC).", "r²SCAN relaxation of the stack in the DFT code, 10 runs (366 atoms): 521 to 1,142 s each on 16 vCPUs (Intel Xeon)."]}